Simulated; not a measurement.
{"material": "amorphous Zn₅₆Ge₂₂Ga₁₄Zr₈ oxide", "family": "amorphous oxide semiconductors", "design": {"base": "Zn", "second": "Zr", "second_percent": 8, "third": "Ge", "third_percent": 22, "fourth": "Ga", "fourth_percent": 14}, "nominal_atomic_percent": {"Ga": 5.91, "Ge": 9.28, "O": 57.81, "Zn": 23.63, "Zr": 3.38}, "method": "One cell of this glass, which learned potentials quenched from the melt and DFT then relaxed. One cell's values scatter about the glass's. Springs kept the hot anions from pairing. So fast a quench leaves more disorder than a real glass has, and the composition may really crystallise or unmix. VASP then calculated the cells in r²SCAN+rVV10 at one k-point, without spin. A cell counts as relaxed if no force is over 0.15 eV/Å. A learned potential proposes how the ions follow a strain or a field, and directions in which it slides are pinned. That can leave one cell's modulus a fifth too high. The moduli are Voigt's averages, an upper bound. Neighbours are counted within 1.32 times the cation's usual distance to its three nearest anions, and their means are over the cations. The mean bond length averages each kind of bond's median. The formation energy is from the elements' crystals and molecules, whose runs had their own cutoff and k-meshes, with no correction. The electrons' responses are plain r²SCAN's. The spectrum is of independent electrons on a finer mesh, with the empty bands raised by HSE06's shift. Tauc's line is fitted where α is 30,000 to 200,000 per cm, and no gap is given where it ends well below the cells' lowest transitions. The index is at 633 nm, from ε∞ in a finite field, with that spectrum's dispersion.", "check_against_measurements": {"summary": "Against measurements on dense films and bulk glasses of oxides and oxynitrides, this method's mean error, and its root-mean-square error in a change, were: density 1% low and 5% (45 cases); Young's modulus 18% low and 21% (29 cases); index 1% high and 3% (34 cases); dielectric constant κ 3% low and 37% (76 cases); Tauc gap 13% low and 23% (31 cases, and 1 with no value). Over amorphous materials of all sorts, they were 1% high and 2% for 50 bond lengths, and 1% high and 13% for 53 coordination numbers. No formation energy or thermal conductivity was compared.", "properties": {"density": {"bar": "met", "least_change_taken_as_resolved": "12%"}, "Young's modulus": {"bar": "missed, with an error in a change of 21% (23% among films), against a bar of 11% and 64% for predicting no change", "least_change_taken_as_resolved": "26%"}, "refractive index": {"bar": "missed, with an error in a change of 4.1% among films, against a bar of 3.5% and 19% for predicting no change", "least_change_taken_as_resolved": "7%"}, "dielectric constant κ": {"bar": "missed, with an error in a change of 37% (45% among films), against a bar of 15% and 90% for predicting no change", "least_change_taken_as_resolved": "57%"}, "mean bond length": {"bar": "missed, with an error in a change of 2.7% among films, against a bar of 2% and 22% for predicting no change", "least_change_taken_as_resolved": "4%"}, "mean coordination number": {"bar": "missed, with an error in a change of 13% (15% among films), against a bar of 10% and 69% for predicting no change", "least_change_taken_as_resolved": "17%"}}}, "atoms_in_the_cell": {"Ga": 6, "Ge": 9, "O": 59, "Zn": 24, "Zr": 4}, "density_g_per_cm3": 5.137, "youngs_modulus_gpa": 95.719, "mean_coordination": 4.512, "mean_bond_length_angstrom": 1.949, "formation_energy_ev_per_atom": -1.93, "static_dielectric_constant": 11.512, "refractive_index": 1.925, "bulk_modulus_gpa": 77.665, "shear_modulus_gpa": 36.969, "electronic_dielectric_constant": 3.589, "hse06_gap_between_levels_at_gamma_ev": 3.577, "failures": [], "structure_from_the_learned_potential": {"cubic_cell_side_angstrom": 10.885, "positions_angstrom": {"Ga": [[5.106, 10.323, 1.224], [7.354, 4.065, 8.32], [6.106, 6.166, 10.08], [9.215, 4.555, 2.396], [3.009, 9.201, 5.285], [10.675, 7.219, 3.57]], "Ge": [[5.749, 4.188, 2.89], [4.618, 10.704, 9.236], [3.1, 4.842, 10.087], [3.375, 0.427, 3.748], [1.946, 9.063, 7.945], [10.661, 9.691, 0.706], [10.389, 4.33, 5.254], [7.26, 6.957, 7.281], [5.864, 8.039, 4.967]], "O": [[6.618, 6.549, 5.628], [6.062, 9.016, 6.386], [8.772, 3.581, 5.265], [9.773, 5.573, 3.856], [0.561, 3.577, 4.018], [7.837, 0.924, 3.178], [5.746, 3.596, 4.515], [3.084, 10.496, 8.341], [2.323, 9.858, 3.608], [4.178, 7.898, 4.519], [1.576, 1.66, 1.301], [7.87, 10.289, 8.992], [0.177, 8.871, 7.819], [10.455, 0.861, 4.581], [0.971, 8.427, 0.978], [4.105, 10.797, 5.282], [6.952, 7.256, 0.415], [9.387, 8.775, 10.71], [9.411, 8.107, 2.555], [8.328, 2.57, 8.44], [4.739, 3.39, 1.752], [0.344, 3.247, 6.577], [5.977, 6.9, 8.42], [8.498, 8.176, 7.365], [6.896, 9.911, 1.348], [9.748, 2.817, 2.013], [5.309, 9.207, 9.827], [5.921, 3.965, 7.138], [4.195, 0.473, 10.817], [0.051, 5.743, 6.255], [0.182, 10.762, 10.222], [0.234, 3.038, 9.347], [6.647, 8.475, 3.487], [7.406, 4.096, 2.276], [10.817, 6.029, 9.072], [2.76, 5.027, 8.358], [9.603, 0.271, 7.245], [2.675, 8.019, 6.684], [1.694, 6.912, 3.437], [9.687, 5.47, 0.902], [2.287, 8.175, 9.429], [5.679, 0.693, 8.18], [4.191, 8.629, 1.44], [8.524, 9.856, 5.072], [1.671, 10.359, 6.338], [2.321, 1.785, 3.878], [7.061, 1.192, 5.996], [0.09, 8.255, 5.061], [10.134, 10.706, 2.038], [4.314, 6.095, 10.576], [4.496, 0.661, 2.471], [2.942, 5.131, 5.431], [1.701, 5.292, 0.136], [3.576, 2.567, 6.46], [3.719, 3.218, 10.254], [6.8, 1.707, 0.217], [5.166, 5.874, 2.906], [8.232, 5.471, 7.463], [6.75, 4.485, 10.0]], "Zn": [[2.194, 3.283, 5.21], [5.609, 3.158, 10.856], [0.978, 7.065, 10.36], [2.407, 8.384, 2.307], [3.879, 8.025, 10.428], [1.644, 6.668, 5.657], [10.704, 4.561, 10.473], [2.977, 0.855, 6.795], [7.887, 2.082, 1.677], [4.042, 4.516, 7.0], [10.084, 7.017, 7.601], [7.273, 9.147, 10.449], [10.059, 2.205, 7.741], [9.809, 9.94, 8.921], [5.768, 7.501, 1.986], [5.482, 2.216, 6.15], [8.904, 7.176, 0.878], [0.88, 4.598, 7.955], [0.762, 1.68, 10.49], [3.446, 2.049, 1.084], [3.486, 6.05, 3.826], [7.094, 4.553, 5.553], [7.361, 1.24, 9.391], [8.495, 1.701, 4.794]], "Zr": [[0.341, 1.764, 2.93], [8.224, 9.869, 3.008], [7.466, 10.391, 6.913], [10.547, 10.094, 5.753]]}}, "structure_relaxed_by_dft": {"cubic_cell_side_angstrom": 10.849, "positions_angstrom": {"Ga": [[5.118, 10.311, 1.232], [7.374, 4.113, 8.279], [6.067, 6.146, 10.025], [9.189, 4.528, 2.399], [2.972, 9.192, 5.282], [10.667, 7.188, 3.508]], "Ge": [[5.72, 4.168, 2.881], [4.597, 10.672, 9.2], [3.083, 4.81, 10.074], [3.407, 0.451, 3.757], [1.919, 9.021, 7.948], [10.642, 9.651, 0.695], [10.354, 4.328, 5.24], [7.146, 7.033, 7.226], [5.808, 7.99, 4.911]], "O": [[6.601, 6.512, 5.557], [6.062, 8.876, 6.404], [8.734, 3.58, 5.274], [9.732, 5.564, 3.857], [0.548, 3.574, 3.98], [7.816, 0.93, 3.174], [5.705, 3.546, 4.498], [3.035, 10.471, 8.349], [2.326, 9.867, 3.585], [4.117, 7.873, 4.488], [1.602, 1.59, 1.301], [7.838, 10.307, 8.973], [0.156, 8.805, 7.765], [10.423, 0.841, 4.555], [0.963, 8.373, 1.008], [4.12, 10.762, 5.295], [6.931, 7.244, 0.38], [9.369, 8.734, 10.65], [9.372, 8.089, 2.532], [8.331, 2.6, 8.393], [4.692, 3.423, 1.717], [0.372, 3.231, 6.54], [5.85, 6.832, 8.351], [8.439, 8.208, 7.394], [6.907, 9.889, 1.327], [9.731, 2.796, 1.97], [5.298, 9.162, 9.757], [5.919, 3.97, 7.12], [4.179, 0.468, 10.786], [0.043, 5.731, 6.259], [0.219, 10.693, 10.158], [0.259, 3.002, 9.311], [6.589, 8.492, 3.453], [7.376, 4.072, 2.263], [10.765, 5.978, 9.078], [2.755, 5.049, 8.348], [9.565, 0.267, 7.218], [2.68, 7.994, 6.69], [1.704, 6.851, 3.362], [9.684, 5.462, 0.92], [2.247, 8.128, 9.431], [5.649, 0.691, 8.118], [4.193, 8.623, 1.43], [8.491, 9.792, 5.062], [1.654, 10.34, 6.32], [2.339, 1.806, 3.883], [7.043, 1.174, 5.967], [0.162, 8.227, 5.0], [10.108, 10.682, 2.019], [4.292, 6.063, 10.592], [4.533, 0.696, 2.481], [2.926, 5.129, 5.429], [1.685, 5.222, 0.182], [3.564, 2.572, 6.48], [3.703, 3.176, 10.183], [6.746, 1.678, 0.218], [5.168, 5.869, 2.925], [8.202, 5.575, 7.466], [6.764, 4.478, 9.98]], "Zn": [[2.183, 3.285, 5.212], [5.592, 3.159, 10.797], [0.953, 6.999, 10.377], [2.429, 8.375, 2.303], [3.861, 7.997, 10.387], [1.63, 6.668, 5.652], [10.65, 4.496, 10.46], [2.934, 0.875, 6.805], [7.873, 2.06, 1.649], [4.043, 4.528, 6.999], [9.964, 6.934, 7.622], [7.262, 9.126, 10.394], [10.06, 2.175, 7.712], [9.767, 9.88, 8.879], [5.751, 7.468, 1.954], [5.464, 2.202, 6.163], [8.862, 7.141, 0.858], [0.89, 4.582, 7.938], [0.821, 1.639, 10.438], [3.45, 2.044, 1.085], [3.453, 6.0, 3.793], [7.052, 4.548, 5.512], [7.345, 1.294, 9.347], [8.486, 1.7, 4.79]], "Zr": [[0.363, 1.754, 2.914], [8.208, 9.842, 2.993], [7.428, 10.352, 6.907], [10.501, 10.035, 5.73]]}}, "run_times": ["melt and quench on the learned potential PET-MAD-S 1.6 (with VASP's single points, to correct its pressure), 6 runs (97 to 102 atoms): 2,259 to 3,826 s each on 16 vCPUs (AMD EPYC, Intel Xeon).", "r²SCAN+rVV10 relaxation in VASP, 6 runs (97 to 102 atoms): 925 to 2,146 s each on 16 vCPUs (AMD EPYC, Intel Xeon).", "r²SCAN response to a field in VASP, 4 runs (97 to 102 atoms): 1,915 to 3,125 s each on 16 vCPUs (AMD EPYC, Intel Xeon).", "r²SCAN+rVV10 force constants in VASP, 4 runs (97 to 102 atoms): 1,265 to 3,119 s each on 16 vCPUs (AMD EPYC).", "r²SCAN+rVV10 elastic constants in VASP, 6 runs (97 to 102 atoms): 2,205 to 5,213 s each on 16 vCPUs (AMD EPYC, Intel Xeon).", "HSE06 levels in VASP, 4 runs (97 to 102 atoms): 403 to 992 s each on 16 vCPUs (AMD EPYC, Intel Xeon).", "r²SCAN optical spectrum in VASP, 4 runs (97 to 102 atoms): 1,827 to 2,424 s each on 16 vCPUs (AMD EPYC)."]}